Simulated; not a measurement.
{"formula": "C6H20CuN10", "space_group": "P-1", "property": "band gap", "method": {"name": "HSE06, without phonons or spin–orbit coupling", "program": "dft", "known_error": "In our tests on 44 magnetic insulators of 3d metals, HSE06 missed the measured gap, mostly an edge of absorption, by 0.7 eV on average, and was usually too wide."}, "notes": ["The least direct gap is taken within one spin.", "HSE06's band edges were sought on its k-mesh, at points where the ground state's bands lie at or near their edges, and where its own levels pointed to a narrower gap. So a place that symmetry doesn't fix is usually taken from those bands, and is only rough.", "Excitations within a partly filled d shell can absorb light far below this gap.", "Coordinates of k are in the reciprocal axes of the conventional cell.", "The remaining notes are on the crystal's structure and ground state.", "r²SCAN makes azides too stable beside N₂. So an azide can seem stable though the real one would release energy by giving off N₂.", "r²SCAN+rVV10 can choose the wrong magnetic order, or give one to a crystal that really has none."], "caution": "The crystal's structure or ground state is in some doubt; see the notes after the results.", "structure": {"cell": {"a": 6.493, "b": 6.62, "c": 8.162, "alpha": 92.05, "beta": 98.93, "gamma": 120.07}, "sites": [["Cu", "1a", 0, 0, 0], ["C", "2i", 0.0399, 0.7421, 0.702], ["C", "2i", 0.2021, 0.3048, 0.3961], ["C", "2i", 0.2675, 0.1214, 0.3538], ["N", "2i", 0.0457, 0.752, 0.884], ["N", "2i", 0.2697, 0.3399, 0.8401], ["N", "2i", 0.3045, 0.1148, 0.1799], ["N", "2i", 0.4175, 0.7445, 0.1512], ["N", "2i", 0.426, 0.298, 0.8447], ["H", "2i", 0.0713, 0.6018, 0.6611], ["H", "2i", 0.0966, 0.4044, 0.096], ["H", "2i", 0.1227, 0.9453, 0.3663], ["H", "2i", 0.1985, 0.7575, 0.9457], ["H", "2i", 0.1892, 0.9086, 0.6787], ["H", "2i", 0.1988, 0.3161, 0.5296], ["H", "2i", 0.3452, 0.4779, 0.3761], ["H", "2i", 0.3695, 0.0039, 0.1655], ["H", "2i", 0.4329, 0.1591, 0.4412], ["H", "2i", 0.4376, 0.2782, 0.1628]], "relaxed_in": "r²SCAN+rVV10", "starting_structure": "a measured one from the Crystallography Open Database"}, "values": {"band_gap_eV": 3.58, "gap_type": "between opposite spins", "valence_top_at": "zone-boundary point k = (0, 0, 0.5)", "conduction_bottom_at": "near k = (0.42, 0.18, −0.15)", "least_direct_gap_eV": 3.78, "least_direct_gap_at": "near k = (0.61, −0.3, 0.18)", "sizes_of_the_largest_moments_within_atomic_spheres_μB": {"Cu": 0.69}}, "ground_state": {"method": "r²SCAN+rVV10", "program": "dft", "energy_above_hull_meV_per_atom": 189, "band_gap_eV": 1.62, "magnetic_order": "ferromagnetic", "kind_of_order_is_decided_in_this_method": false}, "notes_on_the_results": {"notes": ["The valence top is in the majority spin, and the conduction bottom in the other.", "The remaining notes are on the crystal's structure and ground state.", "Its volume ends 7% smaller than in the measured structure from which it began. The calculation leaves out thermal and zero-point expansion.", "The magnetic order is undecided, since the lowest states are too close to rank with confidence."]}, "run_times": {"this_property": ["HSE06 single point with band energies (37 atoms, 32 k-points, bands at 4 k-points, spin-polarised): 63 s on 16 vCPUs (AMD EPYC)."]}}